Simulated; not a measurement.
{"formula": "TiVGa2", "space_group": "P4/mmm", "property": "plasma frequency and Fermi velocity", "method": {"name": "r²SCAN", "program": "The DFT code and BoltzTraP2 26.3.1", "known_error": "In our tests on 28 metals, its plasma frequencies missed the measured ones by 13% in the median and were mostly too high, most of all in the magnets Fe and FeSn, at 1.7 and 2.6 times the measured."}, "notes": ["BoltzTraP2 interpolated the bands from 405 irreducible k-points. The sums over the Fermi surface are at 300 K, without spin–orbit coupling. The plasma frequency is Drude's, unscreened. All electrons are taken to have one mean free path λ, which isn't calculated. Correlations that make electrons heavier are left out.", "These are the figures of the magnetic order that is given, and can change much with that order."], "caution": "The crystal's structure or ground state is in some doubt; see the notes after the results.", "values": {"plasma_frequency_eV": 3.73, "rms_fermi_velocity_1e5_m_per_s": 4.21, "resistivity_times_mean_free_path_1e-16_ohm_m2": 16.2, "lowest_plasma_frequency_eV": 3.47, "highest_plasma_frequency_eV": 4.22, "resistivity_times_mean_free_path_along_best_axis_1e-16_ohm_m2": 13.9, "resistivity_times_mean_free_path_along_worst_axis_1e-16_ohm_m2": 17.6}, "structure": {"cell": {"a": 2.749, "c": 7.869}, "sites": [["Ti", "1a", 0, 0, 0], ["V", "1b", 0, 0, 0.5], ["Ga", "2h", 0.5, 0.5, 0.2553]], "relaxed_in": "r²SCAN", "starting_structure": "a calculated one from the Alexandria database"}, "ground_state": {"method": "r²SCAN", "program": "dft", "energy_above_hull_meV_per_atom": 17, "magnetic_order": "antiferromagnetic"}, "notes_on_the_results": {"notes": ["The plasma frequency is 3.47 eV in the ab plane and 4.22 along c, with a root mean square of 3.73. On their own k-mesh, these sums have 0.45 states per eV and atom at the Fermi level.", "The resistivity times λ is 17.6 × 10⁻¹⁶ Ω m² in the ab plane and 13.9 along c, with a harmonic mean of 16.2.", "The remaining notes are on the crystal's structure and ground state.", "Another structure of this formula, one from Alexandria in space group P4/mmm too but with its atoms arranged differently, lies 14 meV per atom below the crystal.", "Only some starts reach its moments, and DFT often gives such a metal moments that the real one lacks, so this one's may not be real."]}, "run_times": {"this_property": ["r²SCAN single point with band energies, 5 runs (8 atoms, 810 k-points, spin-polarised): from 12 s (bands at 168 k-points) to 15 s (bands at 405 k-points) on 16 vCPUs, summing to 66 s.", "BoltzTraP2, band interpolation and Boltzmann transport, 3 runs (8 atoms, 12 bands): from 6 s (72 irreducible k-points) to 8 s (405 irreducible k-points) on 4 vCPUs (AMD EPYC), summing to 21 s.", "Together these used 19 vCPU-minutes."]}}